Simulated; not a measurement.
{"formula": "Ni2W(CN)8", "space_group": "I4/mcm", "property": "band gap", "method": {"name": "HSE06, without phonons or spin–orbit coupling, but for the values that name the coupling", "program": "dft", "known_error": "In our tests on eight compounds of Cr, Fe, Co or Ni without moments, HSE06's gap was always wider than the measured one, by 0.5 to 2.3 eV, about as much as it lay above plain r²SCAN's."}, "notes": ["The change that spin–orbit coupling makes to the gap is from HSE06 made self-consistent with it."], "values": {"band_gap_eV": 2.53, "gap_type": "direct", "valence_top_at": "Γ", "conduction_bottom_at": "Γ", "least_direct_gap_eV": 2.53, "band_gap_with_spin_orbit_eV": 2.52, "least_direct_gap_with_spin_orbit_eV": 2.52}, "structure": {"cell": {"a": 10.865, "c": 12.64}, "sites": [["Ni", "8h", 0.1852, 0.6852, 0], ["W", "4a", 0, 0, 0.25], ["C", "32m", 0.0658, 0.1492, 0.3452], ["N", "32m", 0.1061, 0.2252, 0.3992]], "relaxed_in": "r²SCAN", "starting_structure": "a measured one from the Crystallography Open Database"}, "ground_state": {"method": "r²SCAN", "program": "dft", "energy_above_hull_meV_per_atom": 420, "band_gap_eV": 1.18, "band_gap_with_spin_orbit_eV": 1.18, "magnetic_order": "none"}, "run_times": {"this_property": ["HSE06 single point (38 atoms, 3×3×3 k-mesh): 25 s on 32 vCPUs (AMD EPYC).", "HSE06 single point (38 atoms, 2×2×2 k-mesh): 18 s on 16 vCPUs (AMD EPYC).", "HSE06+SOC single point (38 atoms, 2×2×2 k-mesh): 60 s on 32 vCPUs (AMD EPYC).", "Together these used 50 vCPU-minutes."]}}